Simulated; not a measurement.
{"material": "Al0.75Sc0.25N with Mg on 12.5% of the cation sites and compensating vacancies on 4.17% of the N sites, stress-free", "series": ["Wurtzites with 6 Mg on cation sites and 2 anion vacancies, in a cell of 48 formula units, stress-free: the host changes", "Al0.75Sc0.25N with 3n Mg on cation sites and n anion vacancies, in a cell of 48 formula units, stress-free: the number n changes", "Al0.75Sc0.25N with 6 X on cation sites and 2 anion vacancies, in a cell of 48 formula units, stress-free: the element X changes"], "method": "Plane-wave PAW DFT in our DFT code, with static nuclei, in a neutral periodic cell of 48 formula units, Al30Sc12Mg6N46. Structures were searched with the learned potential PET-MAD, which also proposed the steps, and relaxed on r²SCAN+rVV10's forces at the k-point (¼, ¼, ¼). Values in r²SCAN, PBEsol and LDA are each relaxed again in that functional, on its own lattice, and HSE06's are single points on the r²SCAN+rVV10 structures. Energies, gaps and charges are taken on four k-points that include Γ, after a search for lower electronic states, which also tries spin in the main method, and in the others if the gap is narrow. A gap is between the last filled and the first empty level there, a defect's included. The smooth cutoff is centred at 570 eV, or 510 eV in HSE06. The cell's size and c/a are free, and it keeps its hexagonal or cubic shape. The cations are in one fixed quasi-random arrangement. Coordinations are Hoppe's effective ones, with their weighted bond lengths. PET-MAD tried each compensating vacancy or guest anion on each site in turn, separately in each stress-free phase. The layered structure is the wurtzite's own cell, relaxed with each column's mean buckling held at zero, so it needn't be a minimum. Rock salt and zinc blende have a quasi-random arrangement of their own. Two cells' levels are lined up by the mean electrostatic potential at their N atoms. There is no vibrational, surface or interface energy.", "known_errors": ["The checks against measurements give mean differences, for r²SCAN+rVV10 unless another method is named. Our marks were set beforehand. A value's is in brackets, and changes between compositions or stresses have to be within 50% of their size, with 80% going the right way.", "The lattice constant a, against AlScN and GaScN films: 0.8% off on 13 values (mark 1%); the changes are 31% off; 9 of 9 go the right way. This met our marks.", "The ratio c/a, against AlScN, AlBN, GaScN and ZnMgO films: 0.9% off on 20 values (mark 1.5%); the changes are 33% off; 12 of 12 go the right way. This met our marks.", "The HSE06 gap, against AlScN, AlBN, AlYN and ZnMgO films: 12% off on 13 values (mark 10%); the changes are 39% off; 7 of 8 go the right way. This missed our marks.", "The dopant's share past which rock salt is lower than wurtzite, against where it first appears in films: 33% off on 4 values (mark 25%). This missed our marks. It's 49% against 35 to 40% in AlScN, 37% against 58% in ZnMgO, and 19% against 30% in AlCrN.", "Other dopants weren't checked, nor the effects of vacancies or strain.", "VASP's r²SCAN+rVV10 differs by 1% on 7 energies (of 339 meV per formula unit on average).", "In undoped crystals, on 33 energies (of 350 meV per formula unit on average), the differences from the RPA are 3% for r²SCAN+rVV10, 5% for r²SCAN, 9% for PBEsol, 6% for LDA and 4% for HSE06.", "A doped cell's stress-free phases are searched twice, the second time harder. So a lower form may remain.", "Another quasi-random arrangement of the dopants changed 36 energies between phases by 5% on average, and 27 meV per formula unit at most."], "energy_over_the_wurtzite_phase_meV_per_formula_unit": {"layered hexagonal (held flat)": {"r²SCAN+rVV10": 43.1, "r²SCAN": 53.9, "PBEsol": 15.9, "LDA": 5.2, "HSE06": 45.9, "methods_agree_on_the_sign": "yes"}, "rock salt": {"r²SCAN+rVV10": 47.2, "r²SCAN": 89.5, "PBEsol": -17.2, "LDA": -41.6, "HSE06": 58.4, "methods_agree_on_the_sign": "no"}, "zinc blende": {"r²SCAN+rVV10": 116.2, "r²SCAN": 115.3, "PBEsol": 106.3, "LDA": 110.2, "HSE06": 119.2, "methods_agree_on_the_sign": "yes"}}, "lowest_of_these": {"r²SCAN+rVV10": "wurtzite", "r²SCAN": "wurtzite", "PBEsol": "rock salt", "LDA": "rock salt", "HSE06": "wurtzite"}, "changes": {"from": "AlN with Sc on 25% of the cation sites, stress-free", "the layered hexagonal (held flat) phase's energy over the wurtzite phase's, in meV per formula unit": {"r²SCAN+rVV10": -68.5, "r²SCAN": -68.4, "PBEsol": -58.9, "LDA": -61.2, "HSE06": -63.8, "methods_agree_on_the_sign": "yes"}, "the rock salt phase's energy over the wurtzite phase's, in meV per formula unit": {"r²SCAN+rVV10": -110.5, "r²SCAN": -112.9, "PBEsol": -91.7, "LDA": -95.0, "HSE06": -101.9, "methods_agree_on_the_sign": "yes"}, "the zinc blende phase's energy over the wurtzite phase's, in meV per formula unit": {"r²SCAN+rVV10": 16.4, "r²SCAN": 16.4, "PBEsol": 12.9, "LDA": 13.7, "HSE06": 15.5, "methods_agree_on_the_sign": "yes"}, "the wurtzite phase's gap, in eV": {"r²SCAN+rVV10": -2.23, "r²SCAN": -2.19, "PBEsol": -2.08, "LDA": -2.03, "HSE06": -2.44, "methods_agree_on_the_sign": "yes"}, "the wurtzite phase's last filled and first empty levels, in eV": {"HSE06": [0.28, -2.16]}}, "phases": {"wurtzite": {"search": "PET-MAD relaxed 171 starts, of which 166 kept this phase, and r²SCAN+rVV10 refined 6.", "r²SCAN+rVV10": {"a_A": 3.272, "c_A": 4.998, "c_over_a": 1.528, "mean_u": 0.4046, "least_and_most_buckling_of_a_column_A": [-0.09, 0.68], "volume_per_cation_site_A3": 23.16, "by_element": {"Al": {"coordination": 3.9, "bond_A": 1.894, "bader_charge_e": 2.49}, "Mg": {"coordination": 3.6, "bond_A": 2.044, "bader_charge_e": 1.68}, "Sc": {"coordination": 3.8, "bond_A": 2.078, "bader_charge_e": 1.88}, "N": {"coordination": 3.8, "bond_A": 1.938, "bader_charge_e": -2.33}}}, "r²SCAN": {"a_A": 3.274, "c_A": 5.018}, "PBEsol": {"a_A": 3.279, "c_A": 4.984}, "LDA": {"a_A": 3.255, "c_A": 4.928}, "gap_eV": {"r²SCAN+rVV10": 1.7, "r²SCAN": 1.78, "PBEsol": 1.35, "LDA": 1.37, "HSE06": 2.37}, "lowest_sites_found": [{"what": "anion vacancy", "bonded_sites": ["Al", "Al", "Mg", "Sc"], "nearest_dopant_A": 2.0, "nearest_vacancy_A": 5.6}, {"what": "anion vacancy", "bonded_sites": ["Al", "Al", "Mg", "Sc"], "nearest_dopant_A": 2.0, "nearest_vacancy_A": 5.6}]}, "layered hexagonal (held flat)": {"r²SCAN+rVV10": {"a_A": 3.433, "c_A": 4.274, "c_over_a": 1.245, "mean_u": 0.5, "least_and_most_buckling_of_a_column_A": [0.0, 0.0], "volume_per_cation_site_A3": 21.81, "by_element": {"Al": {"coordination": 4.4, "bond_A": 1.961, "bader_charge_e": 2.5}, "Mg": {"coordination": 4.2, "bond_A": 2.06, "bader_charge_e": 1.69}, "Sc": {"coordination": 4.6, "bond_A": 2.106, "bader_charge_e": 1.87}, "N": {"coordination": 4.5, "bond_A": 2.001, "bader_charge_e": -2.34}}}, "r²SCAN": {"a_A": 3.438, "c_A": 4.28}, "PBEsol": {"a_A": 3.44, "c_A": 4.266}, "LDA": {"a_A": 3.412, "c_A": 4.225}, "gap_eV": {"r²SCAN+rVV10": 0.93, "r²SCAN": 0.99, "PBEsol": 0.61, "LDA": 0.65, "HSE06": 1.53}, "last_filled_and_first_empty_levels'_shifts_from_the_wurtzite_phase_eV": {"HSE06": [0.93, 0.09]}}, "rock salt": {"search": "PET-MAD relaxed 171 starts, of which 171 kept this phase, and r²SCAN+rVV10 refined 18.", "r²SCAN+rVV10": {"a_A": 4.215, "volume_per_cation_site_A3": 18.72, "by_element": {"Al": {"coordination": 5.6, "bond_A": 2.047, "bader_charge_e": 2.52}, "Sc": {"coordination": 5.7, "bond_A": 2.162, "bader_charge_e": 1.88}, "Mg": {"coordination": 5.1, "bond_A": 2.136, "bader_charge_e": 1.7}, "N": {"coordination": 5.6, "bond_A": 2.079, "bader_charge_e": -2.35}}}, "r²SCAN": {"a_A": 4.221}, "PBEsol": {"a_A": 4.216}, "LDA": {"a_A": 4.179}, "gap_eV": {"r²SCAN+rVV10": 1.27, "r²SCAN": 1.35, "PBEsol": 0.85, "LDA": 0.89, "HSE06": 1.86}, "last_filled_and_first_empty_levels'_shifts_from_the_wurtzite_phase_eV": {"HSE06": [0.76, 0.25]}, "lowest_sites_found": [{"what": "anion vacancy", "bonded_sites": ["Al", "Al", "Al", "Mg", "Mg", "Sc"], "nearest_dopant_A": 2.1, "nearest_vacancy_A": 3.0}, {"what": "anion vacancy", "bonded_sites": ["Al", "Al", "Al", "Mg", "Mg", "Sc"], "nearest_dopant_A": 2.1, "nearest_vacancy_A": 3.0}]}, "zinc blende": {"search": "PET-MAD relaxed 171 starts, of which 171 kept this phase, and r²SCAN+rVV10 refined 14.", "r²SCAN+rVV10": {"a_A": 4.545, "volume_per_cation_site_A3": 23.47, "by_element": {"Al": {"coordination": 3.9, "bond_A": 1.901, "bader_charge_e": 2.47}, "Sc": {"coordination": 3.9, "bond_A": 2.069, "bader_charge_e": 1.86}, "Mg": {"coordination": 3.3, "bond_A": 2.023, "bader_charge_e": 1.66}, "N": {"coordination": 3.8, "bond_A": 1.942, "bader_charge_e": -2.31}}}, "r²SCAN": {"a_A": 4.552}, "PBEsol": {"a_A": 4.549}, "LDA": {"a_A": 4.511}, "gap_eV": {"r²SCAN+rVV10": 1.42, "r²SCAN": 1.48, "PBEsol": 1.11, "LDA": 1.15, "HSE06": 2.06}, "last_filled_and_first_empty_levels'_shifts_from_the_wurtzite_phase_eV": {"HSE06": [-0.05, -0.37]}, "lowest_sites_found": [{"what": "anion vacancy", "bonded_sites": ["Al", "Mg", "Mg", "Mg"], "nearest_dopant_A": 2.0, "nearest_vacancy_A": 4.5}, {"what": "anion vacancy", "bonded_sites": ["Al", "Al", "Mg", "Sc"], "nearest_dopant_A": 2.0, "nearest_vacancy_A": 4.5}]}}, "r²SCAN+rVV10_structure_of_the_wurtzite_phase": {"cell_A": [[9.815, 0.0, 0.0], [0.0, 11.333, 0.0], [0.0, 0.0, 9.996]], "fractional_positions": {"Al": "0.9998 0.0020 0.0047; 0.1614 0.2411 0.9971; 0.9979 0.1587 0.2544; 0.1718 0.4077 0.1796; 0.9895 0.0005 0.5024; 0.9944 0.1599 0.7541; 0.9991 0.5016 0.0088; 0.1566 0.9190 0.2597; 0.9525 0.5191 0.5281; 0.1552 0.7525 0.5139; 0.9888 0.6692 0.7585; 0.1589 0.9203 0.7498; 0.3330 0.1709 0.2628; 0.4976 0.4019 0.2581; 0.5090 0.2443 0.5038; 0.3445 0.4993 0.0023; 0.4983 0.7536 0.0028; 0.5066 0.9228 0.2608; 0.5123 0.7502 0.5072; 0.4989 0.9185 0.7474; 0.8378 0.2400 0.0086; 0.6673 0.1600 0.2590; 0.6733 0.9994 0.5058; 0.8311 0.2431 0.5051; 0.6753 0.1606 0.7503; 0.8414 0.7560 0.0097; 0.8357 0.9241 0.2572; 0.6680 0.4963 0.4264; 0.6755 0.7165 0.7789; 0.8421 0.9198 0.7522", "Mg": "0.1526 0.2288 0.5079; 0.1613 0.4176 0.7629; 0.0056 0.6697 0.2559; 0.8661 0.3897 0.7771; 0.6704 0.5027 0.0092; 0.8337 0.7549 0.5001", "Sc": "0.1599 0.7531 0.9901; 0.3294 0.9984 0.0109; 0.5040 0.2536 0.9937; 0.3331 0.9928 0.4828; 0.3267 0.1643 0.7387; 0.5058 0.4185 0.7271; 0.3310 0.6762 0.2454; 0.3276 0.5033 0.4802; 0.3336 0.6688 0.7400; 0.6715 0.9949 0.9946; 0.8467 0.4046 0.2326; 0.6676 0.6791 0.2416", "N": "0.0013 0.0012 0.1948; 0.1645 0.2422 0.1978; 0.9834 0.1591 0.4398; 0.9986 0.0012 0.6930; 0.1460 0.2479 0.7059; 0.9978 0.1635 0.9470; 0.1730 0.4152 0.9790; 0.0196 0.4972 0.1969; 0.1687 0.7681 0.1923; 0.0131 0.6557 0.4593; 0.1441 0.9101 0.4487; 0.9904 0.5108 0.7044; 0.1495 0.7564 0.7096; 0.9839 0.6572 0.9487; 0.1551 0.9287 0.9377; 0.3320 0.0036 0.2309; 0.5016 0.2439 0.2070; 0.3409 0.1794 0.4539; 0.5101 0.4091 0.4576; 0.3304 0.9835 0.6941; 0.5163 0.2430 0.6952; 0.3243 0.1700 0.9477; 0.4984 0.4274 0.9329; 0.3376 0.4838 0.2125; 0.4967 0.7713 0.1889; 0.3343 0.6841 0.4676; 0.5205 0.9089 0.4490; 0.3282 0.4946 0.6799; 0.5172 0.7555 0.6966; 0.3444 0.6591 0.9580; 0.4952 0.9071 0.9350; 0.6655 0.0015 0.2033; 0.8323 0.2266 0.1959; 0.6667 0.1635 0.4495; 0.8309 0.4117 0.4554; 0.6691 0.9964 0.7022; 0.8333 0.2332 0.6921; 0.6809 0.1694 0.9382; 0.8459 0.4053 0.9794; 0.6561 0.4914 0.2265; 0.8392 0.7678 0.1956; 0.6588 0.6566 0.4508; 0.8312 0.9282 0.4447; 0.8358 0.7578 0.7077; 0.6698 0.6821 0.9585; 0.8509 0.9126 0.9422"}}, "run_times": ["one phase's search with PET-MAD, and its r²SCAN+rVV10 relaxations in our DFT code, 6 runs (94 atoms): 421 to 1,365 s each on 8 vCPUs (AMD EPYC).", "one route's r²SCAN+rVV10 relaxations and elastic bands in our DFT code, with starts and steps from PET-MAD (94 atoms): 472 s on 8 vCPUs (AMD EPYC).", "r²SCAN+rVV10 single points in our DFT code, with a search for lower electronic states and Bader charges (94 atoms): 785 s on 8 vCPUs (AMD EPYC).", "the phases, bands and saddle relaxed again in r²SCAN, in our DFT code, with steps from PET-MAD (94 atoms): 859 s on 8 vCPUs (Intel Xeon).", "r²SCAN single points in our DFT code, with a search for lower electronic states (94 atoms): 573 s on 8 vCPUs (AMD EPYC 9755).", "the phases, bands and saddle relaxed again in PBEsol, in our DFT code, with steps from PET-MAD (94 atoms): 767 s on 8 vCPUs (Intel Xeon).", "PBEsol single points in our DFT code, with a search for lower electronic states (94 atoms): 186 s on 8 vCPUs (AMD EPYC).", "the phases, bands and saddle relaxed again in LDA, in our DFT code, with steps from PET-MAD (94 atoms): 399 s on 8 vCPUs (Intel Xeon).", "LDA single points in our DFT code, with a search for lower electronic states (94 atoms): 469 s on 8 vCPUs (Intel Xeon).", "HSE06 single points in our DFT code, with a search for lower electronic states (94 atoms): 3,556 s on 16 vCPUs (AMD EPYC)."]}